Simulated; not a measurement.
{"formula": "Fr2LiEuCl6", "space_group": "Fm-3m", "property": "Bader charges", "method": {"name": "r²SCAN+rVV10, with Bader's analysis of the density", "program": "our DFT code", "known_error": "In our tests on over 100 crystals, our DFT code's and VASP's mean charges of an element differed by 0.01 e in the median, and by about 0.3 e at most, in perchlorates, where our DFT code's match a calculation with all the electrons."}, "notes": ["A Bader charge is not an oxidation state: in a salt it's usually smaller, and in an alloy it also counts how the atoms share the space.", "Our own script averages the atoms' charges, and gives any maximum of the density on a bond between two like atoms of a non-metal or metalloid to those atoms.", "The values leave out spin–orbit coupling.", "The remaining notes are on the crystal's structure and ground state.", "Nearly all the compounds of Fr from which the hull is built are copies of like elements' compounds, so a missing competing phase is likelier than usual.", "r²SCAN puts Eu's filled 4f levels too high, which narrows the gap of a compound of divalent Eu or closes it, and its volume can be 5% too small. It also binds trivalent Eu too weakly, by about 0.6 eV for each Eu atom beyond its usual error, in our test against measurement.", "Beside the open 4f shell of trivalent Ce, Eu or Yb, the gap in r²SCAN+rVV10 usually opens at the 4f levels, and was 4 to 8 times too narrow in our tests on five oxides.", "r²SCAN+rVV10 can choose the wrong magnetic order, or give one to a crystal that really has none."], "caution": "The crystal's structure or ground state is in some doubt; see the notes after the results.", "values": {"mean_charges_e": {"Fr": 0.88, "Li": 0.92, "Eu": 1.99, "Cl": -0.78}, "mean_basin_volumes_Å3": {"Fr": 40.2, "Li": 3.8, "Eu": 16.6, "Cl": 31.9}}, "structure": {"cell": {"a": 10.534}, "sites": [["Fr", "8c", 0.25, 0.25, 0.25], ["Li", "4a", 0, 0, 0], ["Eu", "4b", 0.5, 0.5, 0.5], ["Cl", "24e", 0.2454, 0, 0]], "relaxed_in": "r²SCAN+rVV10", "starting_structure": "a guess, made by putting other elements into another crystal's structure, with its cell estimated from like compounds, by learned potentials and a fit to DFT's volumes"}, "ground_state": {"method": "r²SCAN+rVV10", "program": "our DFT code", "energy_above_hull_meV_per_atom": 0, "magnetic_order": "ferromagnetic", "kind_of_order_is_decided_in_this_method": false}, "notes_on_the_results": {"notes": ["The remaining notes are on the crystal's structure and ground state.", "Its Eu has a moment of about 6 μB, which marks it as trivalent, or nearly so. The real trivalent ion has no moment in its ground state, since its orbital moment, which is left out here, cancels its spin. r²SCAN+rVV10 also puts its one empty majority-spin 4f level at or just above the Fermi level, which closes any real gap or makes it far too narrow.", "The magnetic order is undecided, since the lowest states are too close to rank with confidence. The spins lie 7.4 Å or more apart and hardly couple, so they would be paramagnetic at all but the lowest temperatures.", "A distortion to a lower symmetry strains the crystal by up to 0.8%, which is averaged out in the structure that is given."]}, "run_times": {"this_property": ["Our DFT code, r²SCAN+rVV10 single point with Bader charges (10 atoms, 5×5×5 k-mesh, spin-polarised): 1.7 min on 4 vCPUs (Intel Xeon)."]}}